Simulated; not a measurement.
{"formula": "SrSiO3", "space_group": "P2_1/c", "property": "point defect", "of": {"defect": "Sr vacancy", "site": ["Sr", "4e", 0.2151, 0.0994, 0.1256]}, "method": {"name": "HSE06 supercell at one k-point, with the atoms held where r²SCAN left them after a search in PBEsol, and corrected for its size", "program": "VASP 6.6.1, with our DFT code for the band gap and the permittivities, and pydefect 0.10.1 for the correction", "known_error": "This sort of defect wasn't checked systematically, but donors' levels deeper than 0.1 eV were 0.3 eV from measured ones on average, and anion vacancies' 0.5 eV; it binds localised holes less deeply than our study in r²SCAN, by up to 2 eV in the widest gaps."}, "notes": ["Only the nearest neighbours are listed, so longer bonds may be left out.", "The remaining notes are on the crystal's structure and ground state.", "The measured crystal that matches it was made under high pressure, and may be only metastable at normal pressure.", "A real form can lie above another if it is made at high pressure or temperature. DFT can also misrank two forms, as r²SCAN puts rutile above anatase, and hcp Co above bcc.", "The gap in r²SCAN is typically 20 to 30% too narrow, by our tests."], "caution": "Some of these results are doubtful; see the notes after them.", "structure": {"cell": {"a": 7.476, "b": 6.079, "c": 13.487, "beta": 117}, "sites": [["Sr", "4e", 0.2151, 0.0994, 0.1256], ["Sr", "4e", 0.2565, 0.5907, 0.3404], ["Si", "4e", 0.1586, 0.0881, 0.4081], ["Si", "4e", 0.4505, 0.6498, 0.1183], ["O", "4e", 0.0122, 0.6163, 0.8529], ["O", "4e", 0.0564, 0.176, 0.8997], ["O", "4e", 0.3072, 0.0898, 0.3441], ["O", "4e", 0.318, 0.0596, 0.5422], ["O", "4e", 0.3979, 0.629, 0.5471], ["O", "4e", 0.4333, 0.6737, 0.2312]], "relaxed_in": "r²SCAN", "starting_structure": "a measured one from the Crystallography Open Database"}, "values": {"host_band_gap_eV": 6.51, "stable_charges": [2, 1, 0, -2], "transition_levels": [{"charges": "+2/+1", "above_valence_band_eV": 0.37, "below_conduction_band_eV": 6.14}, {"charges": "+1/0", "above_valence_band_eV": 0.78, "below_conduction_band_eV": 5.73}, {"charges": "0/-2", "above_valence_band_eV": 1.47, "below_conduction_band_eV": 5.03}]}, "ground_state": {"method": "r²SCAN", "program": "our DFT code", "energy_above_hull_meV_per_atom": 26, "magnetic_order": "none"}, "notes_on_the_results": {"notes": ["Charges from +2 to −2 were calculated, in a supercell of 80 atoms whose images lie 9.6 Å apart. There, at one mean-value k-point, away from Γ, VASP relaxed 45 defect structures with PBEsol, and then, with r²SCAN, the best at each charge that the defect held. A relaxation stops, often at its first step in the second functional, once it is predicted to gain under 4 meV more in the first or 8 meV in the second, and that gain is counted. One that runs out of steps may have up to 50 meV left. The size correction (after Kumagai and Oba) uses a static permittivity of 7.5 to 10.2 by axis. Of two sites it is on the one that is lowest at a charge of −2, by 0.29 eV in PBEsol. Its other charges were started only there, and on another site its levels may differ.", "VASP then ran HSE06 on five of the defect's structures and on the perfect cell, with the atoms held. Those are the states that were stable in r²SCAN or might become so, and the hybrid hasn't tested any other charge. The valence-band top is the perfect cell's highest level, moved by r²SCAN's step from its k-point to the true top, and the gap of 6.5 eV is HSE06's by our DFT code.", "As the Fermi level rises through the gap, the defect's charge goes from +2 to +1, then 0, then −2. (+2/+1) lies 0.37 eV above the valence-band top and 6.14 eV below the conduction-band bottom. (+1/0) lies 0.78 eV above the valence-band top and 5.73 eV below the conduction-band bottom. (0/−2) lies 1.47 eV above the valence-band top and 5.03 eV below the conduction-band bottom. It takes more than one electron at once (negative U), and there the charge −1 lies 0.20 eV higher.", "Counting from the valence-band top, the study from r²SCAN's energies, in the same gap, has (+2/+1) at 0.32 eV; (+1/−1) unsettled at 0.64 eV; (−1/−2) at 2.20 eV. That study's energy at a charge of −1 isn't plain r²SCAN's, whose self-interaction tends to spread a carrier. The trapped hole's energy is taken from its orbital, as calculated in the same structure without that carrier.", "At a charge of −2, its 8 nearest O (at first 2.50 to 3.05 Å away) move by up to 0.5 Å outwards and 0.3 Å inwards. At a charge of 0, one O atom nearby moves 1.6 Å towards the site, and then has 1 O at 1.51 Å and 1 Si at 1.71 Å, while 3 other O atoms move 0.9 to 1.2 Å. At a charge of +1, with one unpaired electron and 74% of the atoms' spin on one O, one O atom nearby moves 3.3 Å, into the empty site, and then has 1 O at 1.36 Å. At a charge of +2, one O atom nearby moves 4.0 Å, into the empty site, and then has 2 O at 1.45 to 1.50 Å.", "At a charge of 0, HSE06 leaves a force of 1.3 eV/Å, net of any in the perfect cell, on an atom, so that state might gain up to some tenths of an eV by relaxing. With self-interaction taken out, the study in r²SCAN traps a hole 2.20 eV from the valence-band top, at a charge of −1. Methods can differ by half an eV or more on such a carrier, even on one structure.", "At a charge of +2 at least one starting structure didn't settle, or rearranged the whole cell, and is left out. At a charge of 0 or above, the vacancy's holes can bond the anions around it in many ways. So further starting structures brought those anions together, or moved one towards the empty site. The most promising new structures, if any, were also relaxed in r²SCAN, and count where it finds them clearly lower. A still lower one isn't ruled out.", "In the study in r²SCAN, the last hole at a charge of +2 and +1 is bound hardly more deeply, if at all, than one that traps itself in the perfect crystal, which gains 1.01 eV with its self-interaction avoided. So it may belong or pass to the host, and those charges may not be stable. HSE06 often makes so wide a gap too narrow, by a few tenths of an eV or, in the widest, by over 2 eV, so levels may lie further from one edge or both than is given, and one just inside the true gap may be missed.", "The remaining notes are on the crystal's structure and ground state.", "The crystal lies 26 meV per atom above another structure of this formula, a measured one (COD 2006166) in space group C2/c."]}, "run_times": {"this_property": ["Our DFT code, r²SCAN single point (40 atoms, 18 k-points): 12 s on 4 vCPUs (AMD EPYC 9R45).", "Our DFT code, HSE06 single point with band energies (40 atoms, 12 k-points, bands at 1 k-point): 93 s on 16 vCPUs (Intel Xeon).", "Our DFT code, r²SCAN single point with band energies (40 atoms, 36 k-points, bands at 4 k-points): 27 s on 4 vCPUs (Intel Xeon 6975P-C).", "Our DFT code, r²SCAN DFPT Γ-point phonons, permittivity and Born charges with their ground state (40 atoms, 18 k-points, further k-points of its own for the field's response): 2.2 min on 16 vCPUs (AMD EPYC).", "pydefect, finite-size charge corrections, 43 runs: 2 to 4 s each on 4 vCPUs, summing to 1.7 min.", "Its runs, timed or not, include those on the perfect crystal, and the semilocal search for the defect's structures."]}}